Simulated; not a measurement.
{"series": "A film of a tetragonal (P4mm) perovskite-type crystal (001), 17 cation planes thick, ending in BO₂, at −3% strain, between Pt(001) electrodes", "what_changes": "the film", "about": "These values are gathered from the members' own records, and the series may have further members that aren't given here. A pair of members is compared in the methods that have both. The methods disagree on it if two put it in opposite orders, each by more than any stated margin, and it's otherwise too close to tell if one is within that margin. Signs are counted likewise. A percentage is null where the mean size is within the margin. Agreement between methods doesn't show that they're right.", "quantities": [{"quantity": "the electron barrier at the top electrode, with the polarisation pointing towards it, with HSE06's band edges, in eV", "methods_and_checks": ["Each is a shorted, periodic stack at 0 K, relaxed in r²SCAN+rVV10 in VASP from one domain, with interfaces that the learned potential PET-MAD proposed. The other methods are single points on that structure. The electrodes are strained onto the film, by amounts and in cells that can differ between members. An alloy is one ordered arrangement. A stack with an electrode of pure Fe, Co or Ni has collinear spin, and any other has no spin, even if it's magnetic. A barrier is the distance from the Fermi level to the film's band edge, extrapolated to its outermost cations along the straight line of the electrostatic potential at its middle's atoms, whose slope is the field. In a polar (001) fluorite that line is fitted with a tail from each face, which falls to 31% a plane, so its field is the one that the middle would have without the faces' distortions. The values with HSE06's edges are r²SCAN+rVV10's, moved by HSE06's shift of the edge in the film's bulk, so for one bulk their changes are r²SCAN+rVV10's own. These ideal interfaces miss our marks against measured ones, which are rough, oxidised and full of defects. Our 52 barriers with HSE06's edges are a mean of 0.6 eV (28%) off, counting three that we couldn't calculate as wholly wrong, and their changes between electrodes 0.47 eV (94%), with 71% of signs right. In GaN the Fermi level always came out too near the valence band, by up to 1.2 eV. In our own tests, HSE06 in the whole stack differed from its edges alone by a mean of 0.15 eV, and by up to 0.7 (25%). An electrode twice as thick moved two stacks' barriers by up to 0.07 eV (3%), and Quantum ESPRESSO matched VASP's PBEsol barriers to a mean of 0.01 eV (under 1%). Faces of nearly the same energy can have very different barriers, and the search can miss a lower one. Between HfO₂, Hf₀.₅Zr₀.₅O₂ and ZrO₂ on one electrode, beyond the usual shift between those films, 30% of the barriers differed by over 0.25 eV (14% of their mean), and the worst by 2.5 eV, which can reverse the change on switching. So such a difference may come from the face that was found, and not from the film or electrode."], "members": [{"member": "BaTiO₃", "note": "Its cell has 15 Å², with an electrode strained by up to 2%. It has doubts on the k-mesh and carriers that may spill into the film in r²SCAN+rVV10.", "HSE06's edges on r²SCAN+rVV10's line-up": 0.42}, {"member": "PbTiO₃", "note": "Its cell has 14 Å², with an electrode strained by up to 4%. It has doubts on the k-mesh.", "HSE06's edges on r²SCAN+rVV10's line-up": 2.17}]}, {"quantity": "the electron barrier at the top electrode, with the polarisation pointing towards it, in eV", "methods_and_checks": ["Each is a shorted, periodic stack at 0 K, relaxed in r²SCAN+rVV10 in VASP from one domain, with interfaces that the learned potential PET-MAD proposed. The other methods are single points on that structure. The electrodes are strained onto the film, by amounts and in cells that can differ between members. An alloy is one ordered arrangement. A stack with an electrode of pure Fe, Co or Ni has collinear spin, and any other has no spin, even if it's magnetic. A barrier is the distance from the Fermi level to the film's band edge, extrapolated to its outermost cations along the straight line of the electrostatic potential at its middle's atoms, whose slope is the field. In a polar (001) fluorite that line is fitted with a tail from each face, which falls to 31% a plane, so its field is the one that the middle would have without the faces' distortions. These ideal interfaces miss our marks against measured ones, which are rough, oxidised and full of defects. Our 52 barriers with HSE06's edges are a mean of 0.6 eV (28%) off, counting three that we couldn't calculate as wholly wrong, and their changes between electrodes 0.47 eV (94%), with 71% of signs right. In GaN the Fermi level always came out too near the valence band, by up to 1.2 eV. In our own tests, HSE06 in the whole stack differed from its edges alone by a mean of 0.15 eV, and by up to 0.7 (25%). An electrode twice as thick moved two stacks' barriers by up to 0.07 eV (3%), and Quantum ESPRESSO matched VASP's PBEsol barriers to a mean of 0.01 eV (under 1%). Faces of nearly the same energy can have very different barriers, and the search can miss a lower one. Between HfO₂, Hf₀.₅Zr₀.₅O₂ and ZrO₂ on one electrode, beyond the usual shift between those films, 30% of the barriers differed by over 0.25 eV (14% of their mean), and the worst by 2.5 eV, which can reverse the change on switching. So such a difference may come from the face that was found, and not from the film or electrode."], "members": [{"member": "BaTiO₃", "note": "Its cell has 15 Å², with an electrode strained by up to 2%. It has doubts on the k-mesh and carriers that may spill into the film in r²SCAN+rVV10.", "r²SCAN+rVV10": 0.01, "PBEsol": -0.12, "LDA": -0.14, "RPBE": -0.09, "TASK": 0.12}, {"member": "PbTiO₃", "note": "Its cell has 14 Å², with an electrode strained by up to 4%. It has doubts on the k-mesh.", "r²SCAN+rVV10": 1.61, "PBEsol": 1.36, "LDA": 1.31, "RPBE": 1.4, "TASK": 1.81}], "agreement": {"margin": 0.05, "all methods": {"on_each_member's_sign": {"agree": 1, "disagree": 1}, "on_each_pair's_order": {"agree": 1, "disagree": 0}}, "PBEsol against r²SCAN+rVV10": {"on_each_member's_sign": {"agree": 1, "disagree": 0, "too_close_to_tell": 1}, "on_each_pair's_order": {"agree": 1, "disagree": 0}, "mean_difference": -0.19, "mean_absolute_difference_as_percent_of_the_mean_size": 23.5, "mean_absolute_difference_in_changes_between_members_as_percent_of_their_mean_size": 7.5}, "LDA against r²SCAN+rVV10": {"on_each_member's_sign": {"agree": 1, "disagree": 0, "too_close_to_tell": 1}, "on_each_pair's_order": {"agree": 1, "disagree": 0}, "mean_difference": -0.225, "mean_absolute_difference_as_percent_of_the_mean_size": 27.8, "mean_absolute_difference_in_changes_between_members_as_percent_of_their_mean_size": 9.4}, "RPBE against r²SCAN+rVV10": {"on_each_member's_sign": {"agree": 1, "disagree": 0, "too_close_to_tell": 1}, "on_each_pair's_order": {"agree": 1, "disagree": 0}, "mean_difference": -0.155, "mean_absolute_difference_as_percent_of_the_mean_size": 19.1, "mean_absolute_difference_in_changes_between_members_as_percent_of_their_mean_size": 6.9}, "TASK against r²SCAN+rVV10": {"on_each_member's_sign": {"agree": 1, "disagree": 0, "too_close_to_tell": 1}, "on_each_pair's_order": {"agree": 1, "disagree": 0}, "mean_difference": 0.155, "mean_absolute_difference_as_percent_of_the_mean_size": 19.1, "mean_absolute_difference_in_changes_between_members_as_percent_of_their_mean_size": 5.6}}}, {"quantity": "the electron barrier at the top electrode, with the polarisation pointing away from it, with HSE06's band edges, in eV", "methods_and_checks": ["Each is a shorted, periodic stack at 0 K, relaxed in r²SCAN+rVV10 in VASP from one domain, with interfaces that the learned potential PET-MAD proposed. The other methods are single points on that structure. The electrodes are strained onto the film, by amounts and in cells that can differ between members. An alloy is one ordered arrangement. A stack with an electrode of pure Fe, Co or Ni has collinear spin, and any other has no spin, even if it's magnetic. A barrier is the distance from the Fermi level to the film's band edge, extrapolated to its outermost cations along the straight line of the electrostatic potential at its middle's atoms, whose slope is the field. In a polar (001) fluorite that line is fitted with a tail from each face, which falls to 31% a plane, so its field is the one that the middle would have without the faces' distortions. The values with HSE06's edges are r²SCAN+rVV10's, moved by HSE06's shift of the edge in the film's bulk, so for one bulk their changes are r²SCAN+rVV10's own. These ideal interfaces miss our marks against measured ones, which are rough, oxidised and full of defects. Our 52 barriers with HSE06's edges are a mean of 0.6 eV (28%) off, counting three that we couldn't calculate as wholly wrong, and their changes between electrodes 0.47 eV (94%), with 71% of signs right. In GaN the Fermi level always came out too near the valence band, by up to 1.2 eV. In our own tests, HSE06 in the whole stack differed from its edges alone by a mean of 0.15 eV, and by up to 0.7 (25%). An electrode twice as thick moved two stacks' barriers by up to 0.07 eV (3%), and Quantum ESPRESSO matched VASP's PBEsol barriers to a mean of 0.01 eV (under 1%). Faces of nearly the same energy can have very different barriers, and the search can miss a lower one. Between HfO₂, Hf₀.₅Zr₀.₅O₂ and ZrO₂ on one electrode, beyond the usual shift between those films, 30% of the barriers differed by over 0.25 eV (14% of their mean), and the worst by 2.5 eV, which can reverse the change on switching. So such a difference may come from the face that was found, and not from the film or electrode."], "members": [{"member": "BaTiO₃", "note": "Its cell has 15 Å², with an electrode strained by up to 2%. It has doubts on the k-mesh and carriers that may spill into the film in r²SCAN+rVV10.", "HSE06's edges on r²SCAN+rVV10's line-up": 1.05}, {"member": "PbTiO₃", "note": "Its cell has 14 Å², with an electrode strained by up to 4%. It has doubts on the k-mesh.", "HSE06's edges on r²SCAN+rVV10's line-up": 1.97}]}, {"quantity": "the electron barrier at the top electrode, with the polarisation pointing away from it, in eV", "methods_and_checks": ["Each is a shorted, periodic stack at 0 K, relaxed in r²SCAN+rVV10 in VASP from one domain, with interfaces that the learned potential PET-MAD proposed. The other methods are single points on that structure. The electrodes are strained onto the film, by amounts and in cells that can differ between members. An alloy is one ordered arrangement. A stack with an electrode of pure Fe, Co or Ni has collinear spin, and any other has no spin, even if it's magnetic. A barrier is the distance from the Fermi level to the film's band edge, extrapolated to its outermost cations along the straight line of the electrostatic potential at its middle's atoms, whose slope is the field. In a polar (001) fluorite that line is fitted with a tail from each face, which falls to 31% a plane, so its field is the one that the middle would have without the faces' distortions. These ideal interfaces miss our marks against measured ones, which are rough, oxidised and full of defects. Our 52 barriers with HSE06's edges are a mean of 0.6 eV (28%) off, counting three that we couldn't calculate as wholly wrong, and their changes between electrodes 0.47 eV (94%), with 71% of signs right. In GaN the Fermi level always came out too near the valence band, by up to 1.2 eV. In our own tests, HSE06 in the whole stack differed from its edges alone by a mean of 0.15 eV, and by up to 0.7 (25%). An electrode twice as thick moved two stacks' barriers by up to 0.07 eV (3%), and Quantum ESPRESSO matched VASP's PBEsol barriers to a mean of 0.01 eV (under 1%). Faces of nearly the same energy can have very different barriers, and the search can miss a lower one. Between HfO₂, Hf₀.₅Zr₀.₅O₂ and ZrO₂ on one electrode, beyond the usual shift between those films, 30% of the barriers differed by over 0.25 eV (14% of their mean), and the worst by 2.5 eV, which can reverse the change on switching. So such a difference may come from the face that was found, and not from the film or electrode."], "members": [{"member": "BaTiO₃", "note": "Its cell has 15 Å², with an electrode strained by up to 2%. It has doubts on the k-mesh and carriers that may spill into the film in r²SCAN+rVV10.", "r²SCAN+rVV10": 0.64, "PBEsol": 0.49, "LDA": 0.45, "RPBE": 0.53, "TASK": 0.8}, {"member": "PbTiO₃", "note": "Its cell has 14 Å², with an electrode strained by up to 4%. It has doubts on the k-mesh.", "r²SCAN+rVV10": 1.41, "PBEsol": 1.13, "LDA": 1.07, "RPBE": 1.19, "TASK": 1.69}], "agreement": {"margin": 0.05, "all methods": {"on_each_member's_sign": {"agree": 2, "disagree": 0}, "on_each_pair's_order": {"agree": 1, "disagree": 0}}, "PBEsol against r²SCAN+rVV10": {"on_each_member's_sign": {"agree": 2, "disagree": 0}, "on_each_pair's_order": {"agree": 1, "disagree": 0}, "mean_difference": -0.215, "mean_absolute_difference_as_percent_of_the_mean_size": 21.0, "mean_absolute_difference_in_changes_between_members_as_percent_of_their_mean_size": 16.9}, "LDA against r²SCAN+rVV10": {"on_each_member's_sign": {"agree": 2, "disagree": 0}, "on_each_pair's_order": {"agree": 1, "disagree": 0}, "mean_difference": -0.265, "mean_absolute_difference_as_percent_of_the_mean_size": 25.9, "mean_absolute_difference_in_changes_between_members_as_percent_of_their_mean_size": 19.5}, "RPBE against r²SCAN+rVV10": {"on_each_member's_sign": {"agree": 2, "disagree": 0}, "on_each_pair's_order": {"agree": 1, "disagree": 0}, "mean_difference": -0.165, "mean_absolute_difference_as_percent_of_the_mean_size": 16.1, "mean_absolute_difference_in_changes_between_members_as_percent_of_their_mean_size": 14.3}, "TASK against r²SCAN+rVV10": {"on_each_member's_sign": {"agree": 2, "disagree": 0}, "on_each_pair's_order": {"agree": 1, "disagree": 0}, "mean_difference": 0.22, "mean_absolute_difference_as_percent_of_the_mean_size": 21.5, "mean_absolute_difference_in_changes_between_members_as_percent_of_their_mean_size": 15.6}}}, {"quantity": "the upward polarisation in the film's middle, as a share of the bulk's at the same strain, after relaxing from the upward state", "methods_and_checks": ["Each is a shorted, periodic stack at 0 K, relaxed in r²SCAN+rVV10 in VASP from one domain, with interfaces that the learned potential PET-MAD proposed. The other methods are single points on that structure. The electrodes are strained onto the film, by amounts and in cells that can differ between members. An alloy is one ordered arrangement. A stack with an electrode of pure Fe, Co or Ni has collinear spin, and any other has no spin, even if it's magnetic. The barriers' changes on switching also miss our mark. Eight are a mean of 0.7 eV (130%) from measured ones, which is worse than guessing no change. SrRuO₃'s screening length on BaTiO₃ is 2.1 and 3.4 times two measured ones. An electrode twice as thick moved two stacks' changes by 0.05 eV (14 and 10%). Faces of nearly the same energy can have very different barriers, and the search can miss a lower one. Between HfO₂, Hf₀.₅Zr₀.₅O₂ and ZrO₂ on one electrode, beyond the usual shift between those films, 30% of the barriers differed by over 0.25 eV (14% of their mean), and the worst by 2.5 eV, which can reverse the change on switching. So such a difference may come from the face that was found, and not from the film or electrode."], "members": [{"member": "BaTiO₃", "note": "Its cell has 15 Å², with an electrode strained by up to 2%. It has doubts on the k-mesh and carriers that may spill into the film in r²SCAN+rVV10.", "r²SCAN+rVV10": 0.93}, {"member": "PbTiO₃", "note": "Its cell has 14 Å², with an electrode strained by up to 4%. It has doubts on the k-mesh.", "r²SCAN+rVV10": 1.02}]}, {"quantity": "the top electrode's electron barrier with the polarisation pointing away from it, less that with it pointing towards it, in eV", "methods_and_checks": ["Each is a shorted, periodic stack at 0 K, relaxed in r²SCAN+rVV10 in VASP from one domain, with interfaces that the learned potential PET-MAD proposed. The other methods are single points on that structure. The electrodes are strained onto the film, by amounts and in cells that can differ between members. An alloy is one ordered arrangement. A stack with an electrode of pure Fe, Co or Ni has collinear spin, and any other has no spin, even if it's magnetic. A barrier is the distance from the Fermi level to the film's band edge, extrapolated to its outermost cations along the straight line of the electrostatic potential at its middle's atoms, whose slope is the field. In a polar (001) fluorite that line is fitted with a tail from each face, which falls to 31% a plane, so its field is the one that the middle would have without the faces' distortions. A cubic electrode on a perovskite starts from one registry in both polarities, and otherwise each polarity has its own lowest interfaces. A change in their bonding can outweigh the imperfect screening, and reverse the sign. The barriers' changes on switching also miss our mark. Eight are a mean of 0.7 eV (130%) from measured ones, which is worse than guessing no change. SrRuO₃'s screening length on BaTiO₃ is 2.1 and 3.4 times two measured ones. An electrode twice as thick moved two stacks' changes by 0.05 eV (14 and 10%). Faces of nearly the same energy can have very different barriers, and the search can miss a lower one. Between HfO₂, Hf₀.₅Zr₀.₅O₂ and ZrO₂ on one electrode, beyond the usual shift between those films, 30% of the barriers differed by over 0.25 eV (14% of their mean), and the worst by 2.5 eV, which can reverse the change on switching. So such a difference may come from the face that was found, and not from the film or electrode."], "members": [{"member": "BaTiO₃", "note": "Its cell has 15 Å², with an electrode strained by up to 2%. It has doubts on the k-mesh and carriers that may spill into the film in r²SCAN+rVV10.", "r²SCAN+rVV10": 0.62, "PBEsol": 0.61, "LDA": 0.6, "RPBE": 0.61, "TASK": 0.68}, {"member": "PbTiO₃", "note": "Its cell has 14 Å², with an electrode strained by up to 4%. It has doubts on the k-mesh.", "r²SCAN+rVV10": -0.2, "PBEsol": -0.24, "LDA": -0.24, "RPBE": -0.21, "TASK": -0.12}], "agreement": {"margin": 0.05, "all methods": {"on_each_member's_sign": {"agree": 2, "disagree": 0}, "on_each_pair's_order": {"agree": 1, "disagree": 0}}, "PBEsol against r²SCAN+rVV10": {"on_each_member's_sign": {"agree": 2, "disagree": 0}, "on_each_pair's_order": {"agree": 1, "disagree": 0}, "mean_difference": -0.025, "mean_absolute_difference_as_percent_of_the_mean_size": 6.1, "mean_absolute_difference_in_changes_between_members_as_percent_of_their_mean_size": 3.7}, "LDA against r²SCAN+rVV10": {"on_each_member's_sign": {"agree": 2, "disagree": 0}, "on_each_pair's_order": {"agree": 1, "disagree": 0}, "mean_difference": -0.03, "mean_absolute_difference_as_percent_of_the_mean_size": 7.3, "mean_absolute_difference_in_changes_between_members_as_percent_of_their_mean_size": 2.4}, "RPBE against r²SCAN+rVV10": {"on_each_member's_sign": {"agree": 2, "disagree": 0}, "on_each_pair's_order": {"agree": 1, "disagree": 0}, "mean_difference": -0.01, "mean_absolute_difference_as_percent_of_the_mean_size": 2.4, "mean_absolute_difference_in_changes_between_members_as_percent_of_their_mean_size": 0.0}, "TASK against r²SCAN+rVV10": {"on_each_member's_sign": {"agree": 2, "disagree": 0}, "on_each_pair's_order": {"agree": 1, "disagree": 0}, "mean_difference": 0.07, "mean_absolute_difference_as_percent_of_the_mean_size": 17.1, "mean_absolute_difference_in_changes_between_members_as_percent_of_their_mean_size": 2.4}}}, {"quantity": "the top electrode's effective screening length, in Å", "methods_and_checks": ["Each is a shorted, periodic stack at 0 K, relaxed in r²SCAN+rVV10 in VASP from one domain, with interfaces that the learned potential PET-MAD proposed. The other methods are single points on that structure. The electrodes are strained onto the film, by amounts and in cells that can differ between members. An alloy is one ordered arrangement. A stack with an electrode of pure Fe, Co or Ni has collinear spin, and any other has no spin, even if it's magnetic. A barrier is the distance from the Fermi level to the film's band edge, extrapolated to its outermost cations along the straight line of the electrostatic potential at its middle's atoms, whose slope is the field. In a polar (001) fluorite that line is fitted with a tail from each face, which falls to 31% a plane, so its field is the one that the middle would have without the faces' distortions. The effective screening length is ε₀ times the barrier's change on switching, over the displacement field's. A cubic electrode on a perovskite starts from one registry in both polarities, and otherwise each polarity has its own lowest interfaces. A change in their bonding can outweigh the imperfect screening, and reverse the sign. The barriers' changes on switching also miss our mark. Eight are a mean of 0.7 eV (130%) from measured ones, which is worse than guessing no change. SrRuO₃'s screening length on BaTiO₃ is 2.1 and 3.4 times two measured ones. An electrode twice as thick moved two stacks' changes by 0.05 eV (14 and 10%). Faces of nearly the same energy can have very different barriers, and the search can miss a lower one. Between HfO₂, Hf₀.₅Zr₀.₅O₂ and ZrO₂ on one electrode, beyond the usual shift between those films, 30% of the barriers differed by over 0.25 eV (14% of their mean), and the worst by 2.5 eV, which can reverse the change on switching. So such a difference may come from the face that was found, and not from the film or electrode."], "members": [{"member": "BaTiO₃", "note": "Its cell has 15 Å², with an electrode strained by up to 2%. It has doubts on the k-mesh and carriers that may spill into the film in r²SCAN+rVV10.", "r²SCAN+rVV10": 0.058}, {"member": "PbTiO₃", "note": "Its cell has 14 Å², with an electrode strained by up to 4%. It has doubts on the k-mesh.", "r²SCAN+rVV10": -0.007}]}, {"quantity": "the field along the polarisation, in MV/cm", "methods_and_checks": ["Each is a shorted, periodic stack at 0 K, relaxed in r²SCAN+rVV10 in VASP from one domain, with interfaces that the learned potential PET-MAD proposed. The other methods are single points on that structure. The electrodes are strained onto the film, by amounts and in cells that can differ between members. An alloy is one ordered arrangement. A stack with an electrode of pure Fe, Co or Ni has collinear spin, and any other has no spin, even if it's magnetic. A barrier is the distance from the Fermi level to the film's band edge, extrapolated to its outermost cations along the straight line of the electrostatic potential at its middle's atoms, whose slope is the field. In a polar (001) fluorite that line is fitted with a tail from each face, which falls to 31% a plane, so its field is the one that the middle would have without the faces' distortions. A cubic electrode on a perovskite starts from one registry in both polarities, and otherwise each polarity has its own lowest interfaces. A change in their bonding can outweigh the imperfect screening, and reverse the sign. The barriers' changes on switching also miss our mark. Eight are a mean of 0.7 eV (130%) from measured ones, which is worse than guessing no change. SrRuO₃'s screening length on BaTiO₃ is 2.1 and 3.4 times two measured ones. An electrode twice as thick moved two stacks' changes by 0.05 eV (14 and 10%). Faces of nearly the same energy can have very different barriers, and the search can miss a lower one. Between HfO₂, Hf₀.₅Zr₀.₅O₂ and ZrO₂ on one electrode, beyond the usual shift between those films, 30% of the barriers differed by over 0.25 eV (14% of their mean), and the worst by 2.5 eV, which can reverse the change on switching. So such a difference may come from the face that was found, and not from the film or electrode."], "members": [{"member": "BaTiO₃", "note": "Its cell has 15 Å², with an electrode strained by up to 2%. It has doubts on the k-mesh and carriers that may spill into the film in r²SCAN+rVV10.", "r²SCAN+rVV10": -1.83, "PBEsol": -1.79, "LDA": -1.76, "RPBE": -1.8, "TASK": -2.0}, {"member": "PbTiO₃", "note": "Its cell has 14 Å², with an electrode strained by up to 4%. It has doubts on the k-mesh.", "r²SCAN+rVV10": 0.54, "PBEsol": 0.64, "LDA": 0.65, "RPBE": 0.57, "TASK": 0.32}], "agreement": {"margin": 0.3, "all methods": {"on_each_member's_sign": {"agree": 2, "disagree": 0}, "on_each_pair's_order": {"agree": 1, "disagree": 0}}, "PBEsol against r²SCAN+rVV10": {"on_each_member's_sign": {"agree": 2, "disagree": 0}, "on_each_pair's_order": {"agree": 1, "disagree": 0}, "mean_difference": 0.07, "mean_absolute_difference_as_percent_of_the_mean_size": 5.9, "mean_absolute_difference_in_changes_between_members_as_percent_of_their_mean_size": 2.5}, "LDA against r²SCAN+rVV10": {"on_each_member's_sign": {"agree": 2, "disagree": 0}, "on_each_pair's_order": {"agree": 1, "disagree": 0}, "mean_difference": 0.09, "mean_absolute_difference_as_percent_of_the_mean_size": 7.6, "mean_absolute_difference_in_changes_between_members_as_percent_of_their_mean_size": 1.7}, "RPBE against r²SCAN+rVV10": {"on_each_member's_sign": {"agree": 2, "disagree": 0}, "on_each_pair's_order": {"agree": 1, "disagree": 0}, "mean_difference": 0.03, "mean_absolute_difference_as_percent_of_the_mean_size": 2.5, "mean_absolute_difference_in_changes_between_members_as_percent_of_their_mean_size": 0.0}, "TASK against r²SCAN+rVV10": {"on_each_member's_sign": {"agree": 2, "disagree": 0}, "on_each_pair's_order": {"agree": 1, "disagree": 0}, "mean_difference": -0.195, "mean_absolute_difference_as_percent_of_the_mean_size": 16.5, "mean_absolute_difference_in_changes_between_members_as_percent_of_their_mean_size": 2.1}}}]}